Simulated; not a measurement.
{"formula": "CsBaCr3F12", "space_group": "C2/c", "property": "a calculation that gave no result", "of": {"calculation": "magnetocrystalline anisotropy", "settings": {"functional": "r2SCAN", "self-consistent": false}}, "method": {"name": "magnetocrystalline anisotropy, for the crystal as relaxed in r²SCAN+U (U = 1 eV on Cr)", "program": "dft"}, "notes": ["The remaining notes are on the crystal's structure and ground state.", "In our tests on five chlorides and bromides, the gap in r²SCAN with a U was up to 1.5 eV too narrow. We have tested no fluoride, whose gap may be several eV too narrow.", "r²SCAN+U can choose the wrong magnetic order, or give one to a crystal that really has none."], "caution": "The crystal's structure or ground state is in some doubt; see the notes after the results.", "structure": {"cell": {"a": 17.181, "b": 9.883, "c": 14.988, "beta": 124.3}, "sites": [["Cs", "8f", 0.113, 0.1099, 0.4645], ["Ba", "8f", 0.1295, 0.3703, 0.0011], ["Cr", "8f", 0.0935, 0.1836, 0.7268], ["Cr", "8f", 0.0986, 0.4471, 0.2364], ["Cr", "8f", 0.2219, 0.1319, 0.2701], ["F", "4e", 0, 0.3901, 0.25], ["F", "4e", 0, 0.8765, 0.25], ["F", "8f", 0.0031, 0.1655, 0.5784], ["F", "8f", 0.0199, 0.4126, 0.0863], ["F", "8f", 0.0496, 0.3694, 0.7053], ["F", "8f", 0.1247, 0.0034, 0.2356], ["F", "8f", 0.1396, 0.2635, 0.2684], ["F", "8f", 0.1702, 0.1561, 0.1235], ["F", "8f", 0.1741, 0.4925, 0.3824], ["F", "8f", 0.1786, 0.2022, 0.8791], ["F", "8f", 0.1837, 0.2342, 0.6957], ["F", "8f", 0.197, 0.4861, 0.2155], ["F", "8f", 0.2237, 0.3939, 0.5817]], "relaxed_in": "r²SCAN+U (U = 1 eV on Cr)", "starting_structure": "a measured one from the Crystallography Open Database"}, "ground_state": {"method": "r²SCAN+U", "program": "dft", "energy_above_hull_meV_per_atom": 1, "magnetic_order": "ferrimagnetic", "kind_of_order_is_decided_in_this_method": false}, "notes_on_the_results": {"notes": ["The anisotropy is not settled, since the spins' response to spin–orbit coupling comes out unstable. An unstable response may be the method's fault, or the calculated collinear order may be no minimum.", "The remaining notes are on the crystal's structure and ground state.", "The magnetic order is undecided, since the lowest states are too close to rank with confidence. Its opposed Cr moments are equal, as in an antiferromagnet, and it counts as ferrimagnetic only because no symmetry relates their sites.", "In its magnetic order, a distortion shifts atoms by up to 0.01 Å, which is averaged out in the structure that is given."]}, "run_times": {"this_calculation": ["r²SCAN single point with force-theorem magnetic anisotropy, stopped by an error, 2 runs (68 atoms, 12 k-points, spin-polarised): 9.7 to 10 min each on 16 vCPUs (Intel Xeon).", "r²SCAN single point with force-theorem magnetic anisotropy, stopped by an error (68 atoms, 12 k-points, spin-polarised): 10 min on 32 vCPUs (Intel Xeon).", "Together these used 11 vCPU-hours."]}}